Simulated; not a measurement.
{"formula": "CrAmCmHfO6", "space_group": "F-43m", "property": "band gap", "method": {"name": "HSE06, without phonons or spin–orbit coupling", "program": "our DFT code", "known_error": "We have no test on such magnets, and in our tests on four magnetic dioxides of actinides HSE06 missed the measured gap by 0.3 eV on average."}, "notes": ["The least direct gap is taken within one spin.", "With americium this gap may depend on the code: in our one test, of its diiodide, VASP's was 0.4 eV narrower than our DFT code's.", "HSE06 can hold up moments and open a false gap in a compound that is really a metal, as many with one d electron or a mixed valence are.", "HSE06 with spin–orbit coupling isn't set up here for magnets.", "Spin–orbit coupling, which is left out, may change this gap.", "The remaining notes are on the crystal's structure and ground state.", "Nearly all the compounds of Am and Cm from which the hull is built are copies of like elements' compounds, so a missing competing phase is likelier than usual.", "A partly filled 5f shell has several states in r²SCAN, and a calculation can end in one that is up to 0.1 eV per atom above the lowest, with another gap and another ranking of the magnetic orders. In our tests against measurement, r²SCAN bound trivalent americium too weakly, by about 0.8 eV for each Am atom, and tetravalent by 0.4. So it can make americium divalent where it really isn't.", "The ground state's moments on americium are the spins alone, without the orbital moments that spin–orbit coupling brings. In trivalent americium, the usual kind, the orbital moment cancels the spin, so americium may really have no moment.", "r²SCAN puts the filled 5f levels of americium too high and the empty ones too low, so the real gap may be much wider than r²SCAN's, as it was by 1.5 to 2 eV in our tests of three dioxides.", "r²SCAN+U can choose the wrong magnetic order, or give one to a crystal that really has none."], "caution": "The crystal's structure or ground state is in some doubt; see the notes after the results.", "values": {"band_gap_eV": 1.39, "gap_type": "indirect", "valence_top_at": "Γ", "conduction_bottom_at": "X", "least_direct_gap_eV": 1.52, "least_direct_gap_at": "Γ", "band_gap_with_spin_orbit_eV": null, "sizes_of_the_largest_moments_within_atomic_spheres_μB": {"Cm": 6.78, "Am": 6.52, "Cr": 2.37}}, "structure": {"cell": {"a": 7.958}, "sites": [["Cr", "4a", 0, 0, 0], ["Am", "4c", 0.25, 0.25, 0.25], ["Cm", "4d", 0.75, 0.75, 0.75], ["Hf", "4b", 0.5, 0.5, 0.5], ["O", "24f", 0.2443, 0, 0]], "relaxed_in": "r²SCAN+U (U = 1 eV on Cr)", "starting_structure": "a guess, made by putting other elements into another crystal's structure, with its cell estimated from like compounds, by learned potentials and a fit to DFT's volumes"}, "ground_state": {"method": "r²SCAN+U", "program": "our DFT code", "energy_above_hull_meV_per_atom": 172, "band_gap_eV": 0.15, "band_gap_with_spin_orbit_eV": 0.0, "magnetic_order": "ferrimagnetic"}, "notes_on_the_results": {"notes": ["Both edges belong to the minority spin.", "The remaining notes are on the crystal's structure and ground state.", "The lowest calculated mixture of competing phases rests on the fitted energy of Cr, with which that metal's compounds are usually off by 0.1 eV for each of its atoms, and seldom by over 0.3. Alloys and other metal-rich compounds of Cr are left out in r²SCAN+U, and one of them might lower the mixture."]}, "run_times": {"this_property": ["Our DFT code, HSE06 single point with band energies, 2 runs (10 atoms, 4×4×4 k-mesh, spin-polarised): 65 s (bands at 2 k-points) and 67 s (bands at 1 k-point) on 16 vCPUs (Intel Xeon).", "Our DFT code, PBEsol+U single point (10 atoms, 3×3×3 k-mesh, spin-polarised): 10 s on 4 vCPUs (Intel Xeon).", "Our DFT code, HSE06 single point (10 atoms, 4×4×4 k-mesh, spin-polarised): 33 s on 16 vCPUs (Intel Xeon).", "Together these used 45 vCPU-minutes."]}}